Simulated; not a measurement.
{"what": "the Si 2p XPS line at a defect", "defect": "a vacancy of Si", "place": "5.0 Å into the Si from interface 2, Si(001) under Si₄O₅N₂", "stack": "Si₄O₅N₂ on Si(001)", "series": ["XPS lines: the Si vacancy in a stack of Si₄O₅N₂ on Si(001), by its depth at interface 2, Si(001) under Si₄O₅N₂"], "model": "The clean cell has 236 atoms and is 11.5 × 11.5 Å in the plane. It repeats 18 Å of Si and 11 Å of amorphous Si₄O₅N₂, with no vacuum. In the plane the Si has r²SCAN's lattice constant (a = 5.444 Å). The film is one small, fully bonded network of about 2.4 g/cm³, which stands in for the glass. The channel's atoms with one, two and three bonds to O or N number 4, 4 and 1 at interface 1, and 4, 5 and 3 at interface 2. The cell is one of 48 networks that were annealed by switching bonds under a model of springs, with six H atoms on chosen sorts of site. The learned potential PET-MAD relaxed the lowest, and r²SCAN chose among eight for a low energy, a clean gap, a small field in the channel and a usual density. The cell was aged until 47 anneals and pushes with PET-MAD proposed nothing that r²SCAN put 0.01 eV lower. r²SCAN then relaxed its atoms and its period. A real interface has many local structures, and this is only one.", "method": "XPS binding energies by ΔSCF in VASP 6.6.1, with plane waves to 420 eV and PAW potentials, in the screened hybrid HSE06, the meta-GGA r²SCAN and the GGA PBEsol, each self-consistent. A binding energy is the total energy with one core electron taken from one atom, less the ground state's, with the atoms held. The valence electrons relax about the hole. The hole is spherical and has no spin, and the other core electrons are frozen, so there are no multiplets, spin–orbit splittings, satellites or widths. The structures were relaxed beforehand in our DFT code's HSE06. The runs have the one k-point (¼, ¼, ¼). The electron leaves the cell, and the hole's periodic images are removed by this study's own solution of Komsa and Pasquarello's model, with the layers' calculated optical permittivities. That leaves a lone hole at its nearest interface, with the thick layer on each side going on for ever, and with any layer of under 8.5 Å between them as it is. No layer has free carriers. The defect has the lowest form that a search found near its site, from starts that were built by rule or proposed by learned potentials. It's named as it was built, and its bonds show what it became. Only a few of the added and near atoms have a hole. Most near ones were picked for a bond to an added atom or for the largest change of their potential in our DFT code, so they aren't typical. Each charge has the spin that a search for lower electronic states found in our DFT code, and keeps it with the hole. Of the charges that stayed at the defect, those given are up to three that HSE06 has lowest as the Fermi level crosses the gap of Si, with the one at its top, and the neutral one of a bare O vacancy. None under −4 was tried, and those over +4 only for some impurities and added protons. The defect's own images are removed by that model too, with static permittivities, and its cell is lined up with the clean stack at the far atoms. The PAW files are H, N, O and Si_GW. VASP's warning from BRMIX comes once, as a charged cell's run starts from neutral atoms' densities, and is harmless there. Where mixing didn't settle, a run went on by direct minimisation, and any error from FEXCP is that first try's.", "known_errors": "Against measurements, this study's HSE06 values (r²SCAN's at metals) were off on average by 0.32 eV (28.4%) in 55 shifts of atoms at interfaces or defects (with the right sign in 50 of the 51 of 0.3 eV or more), 0.33 eV (12.1%) in 16 shifts between layers (with the right sign in 16 of the 16 of 0.3 eV or more) and 0.42 eV (42% of a typical shift of 1 eV) in 38 lines counted from another element's or from a metal's Fermi level. Our marks are 25% with nine right signs in ten for each of the first two groups, and 0.5 eV for the third. By those, the first misses. Without GeO₂'s values, whose miss led us to change Ge's PAW file, the first group was 0.29 eV (26.6%) off, and the first misses. 49 more measured values have no calculated one. A measured peak's assignment to a bonding is itself often inferred, and some were measured on another shell, as Ga's and Ge's 3d. Of the shifts in the first two groups, Si's 36 were 0.20 eV (10.8%) off. As a test of the frozen core, HSE06's shifts between gas molecules were set against all-electron ΔSCF in PySCF: Si 2p was, on average over 5 shifts, 0.26 eV (12%) too large. In r²SCAN, a cell of twice the area moved six shifts in three clean stacks by up to 0.04 eV (4% of a shift of 1 eV), and a 4 × 4 mesh of k-points by up to 0.01. A shift between two layers includes this model's interface dipole. Its error can only be judged from the band offsets, which have the functional's own error too. Over this study's defects the size checks average 0.02, 0.03 and 0.07 eV at charges 0, ±1 and ±2 (about 9, 3 and 6% of the initial-state changes), though far-reaching forms have none. At ±3 and ±4, where few have one, the correction for the defect's images averages 0.4 eV (25%). No higher charge has one, so those are the least sure. ", "notes": ["With the defect in charge −1, the defect has rebonded, and left the site at which it was built; Si22 lies 1.7 Å from its own site in the clean stack; Si22 has moved onto the site of Si32.", "In HSE06, r²SCAN and PBEsol the hole on Si22 in charge −1 moves the unpaired electrons among the defect's atoms, which is counted in its screening, though sudden photoemission need not do that.", "An unpaired electron splits the lines of the atoms that it lies on, and the values are of the mean."], "conventions": "A shift is positive where the binding energy is higher, and counts from a layer's mean line in the clean stack: Si 2p from that of the Si. A mean line is that of the layer's regular inner atoms, with their mean initial state and the mean screening of up to three of them. A shift's initial-state part is that of the core's Kohn–Sham level in the ground state, and its final-state part is the rest, which comes from how the hole is screened. Each binding energy is calculated as a difference from the same line in a gas, and put on an absolute scale by the measured Si 2p at 107.3 eV in SiH₄ (as given in Ozaki, arXiv:1607.05544, 2016). A shift uses no measured value. The valence edge of Si is its bulk's, at the layer's middle in the clean stack, in each functional's own bands, and a crystal's includes spin–orbit coupling. Its distance from this cell's last filled level is our DFT code's, with r²SCAN's for PBEsol. A measurement from the Fermi level is higher by that level's height over the edge. An IAO charge is an atom's charge in our DFT code's intrinsic atomic orbitals, in HSE06, without the hole. Atoms keep their numbers in the clean stack. A depth counts from the plane that divides two layers, which an interface's own atoms can lie on either side of. Both interfaces are Si(001) under Si₄O₅N₂. Added atoms follow the last. A change is an atom's binding energy with the defect, less its own in the clean stack. Places in Å count from the defect's centre, with z across the layers. A size check is what a cell of twice the area, relaxed again, would add to a line's initial-state part, going by the potential at that atom in our DFT code's HSE06. The values don't include it.", "mean_lines_of_the_clean_stack": [{"line": "Si 2p", "layer": "Si", "inner_atoms": 81, "of_which_a_hole_counts_in_the_mean": 1, "shift_eV": "the zero", "Si 2p binding energy from the valence edge of Si, eV": {"HSE06": 99.16, "r²SCAN": 99.3, "PBEsol": 99.62}, "standard_deviation_of_their_initial_state_shifts_in_PBEsol_eV": 0.12, "slope_of_the_layer's_initial_state_shifts_along_z_in_PBEsol_eV_per_nm": 0.03, "part of the line that is screening by the other layers, in the continuum model, eV": 0.02}, {"line": "Si 2p", "layer": "amorphous Si₄O₅N₂", "inner_atoms": 14, "of_which_a_hole_counts_in_the_mean": 3, "shift_eV": {"HSE06": 3.64, "r²SCAN": 3.76, "PBEsol": 3.39}, "Si 2p binding energy from the valence edge of Si, eV": {"HSE06": 102.8, "r²SCAN": 103.06, "PBEsol": 103.01}, "standard_deviation_of_their_initial_state_shifts_in_PBEsol_eV": 0.24, "slope_of_the_layer's_initial_state_shifts_along_z_in_PBEsol_eV_per_nm": -0.26, "part of the line that is screening by the other layers, in the continuum model, eV": -0.2}], "the_same_atoms_in_the_clean_stack": [{"atom": "Si22", "place": "3.7 Å into the Si from interface 2", "bonds_angstrom": {"Si32": 2.294, "Si10": 2.316, "Si30": 2.345, "Si12": 2.349}, "iao_charge": -0.05, "Si 2p shift, eV": {"HSE06": -0.35, "r²SCAN": -0.34, "PBEsol": -0.32}, "parts_of_PBEsol's_shift_eV": {"initial_state": -0.4, "final_state": 0.08}}, {"atom": "Si40", "place": "6.3 Å into the Si from interface 2", "bonds_angstrom": {"Si32": 2.311, "Si49": 2.332, "Si46": 2.341, "Si31": 2.364}, "iao_charge": 0.0, "Si 2p shift, eV": {"HSE06": -0.13, "r²SCAN": -0.12, "PBEsol": -0.12}, "parts_of_PBEsol's_shift_eV": {"initial_state": -0.15, "final_state": 0.03}}], "with_the_defect": [{"charge": "0", "net_spin_moment_mu_B": 0, "Fermi levels at which our DFT code's HSE06 has it lowest of the charges that stayed at the defect, in eV over the valence edge of Si where that layer comes nearest, in a gap of 1.13 eV": [0.0, 0.56], "place": "5.1 Å into the Si from interface 2", "new_bonds_angstrom": {"Si22–Si41": 2.6}, "atoms_with_a_hole": [{"atom": "Si22", "which": "1.9 Å from the defect's centre", "place": "4.1 Å into the Si from interface 2", "bonds_angstrom": {"Si12": 2.375, "Si30": 2.403, "Si10": 2.428, "Si41": 2.601}, "iao_charge": -0.05, "Si 2p shift, eV": {"HSE06": 0.14, "r²SCAN": 0.08, "PBEsol": 0.08}, "parts_of_PBEsol's_shift_eV": {"initial_state": 0.31, "final_state": -0.23}, "change_eV": {"HSE06": 0.49, "r²SCAN": 0.42, "PBEsol": 0.4}, "parts_of_PBEsol's_change_eV": {"initial_state": 0.7, "final_state": -0.3}, "size_check_eV": 0.01}, {"atom": "Si40", "which": "1.9 Å from the defect's centre", "place": "5.8 Å into the Si from interface 2", "bonds_angstrom": {"Si49": 2.351, "Si31": 2.366, "Si46": 2.508}, "bond_angles_degrees": [99, 100, 109], "iao_charge": 0.0, "Si 2p shift, eV": {"HSE06": 0.24, "r²SCAN": 0.16, "PBEsol": 0.14}, "parts_of_PBEsol's_shift_eV": {"initial_state": 0.44, "final_state": -0.3}, "change_eV": {"HSE06": 0.36, "r²SCAN": 0.28, "PBEsol": 0.27}, "parts_of_PBEsol's_change_eV": {"initial_state": 0.58, "final_state": -0.31}, "size_check_eV": 0.02}], "near_atoms_angstrom": {"Si22": [0.44, -1.63, -0.92], "Si40": [-1.75, 0.31, 0.77], "Si25": [-0.3, 1.67, -1.07], "Si41": [1.86, -0.33, 0.84], "Si10": [-1.57, -1.77, -2.27], "Si46": [-1.77, -1.74, 2.22], "Si51": [1.86, 1.66, 2.31], "Si15": [1.59, 1.5, -2.69], "Si49": [-1.92, 1.93, 2.46], "Si48": [2.04, -2.04, 2.45], "Si33": [-0.01, 3.79, -0.1], "Si12": [1.99, -1.77, -2.71], "Si31": [-3.85, 0.1, -0.29], "Si30": [0.16, -3.89, -0.16], "Si13": [-1.87, 2.03, -2.76], "Si36": [3.95, -0.02, -0.27], "Si4": [-1.77, -0.03, -3.79]}, "PBEsol's initial-state changes of the near atoms' lines, with no hole, eV": {"Si22 2p": 0.7, "Si40 2p": 0.58, "Si25 2p": 0.56, "Si41 2p": 0.46, "Si10 2p": 0.3, "Si46 2p": 0.3, "Si51 2p": 0.29, "Si15 2p": 0.36, "Si49 2p": -0.04, "Si48 2p": -0.1, "Si33 2p": -0.08, "Si12 2p": 0.02, "Si31 2p": -0.13, "Si30 2p": -0.03, "Si13 2p": -0.03, "Si36 2p": -0.08, "Si4 2p": -0.04}}, {"charge": "−1", "net_spin_moment_mu_B": 1, "hirshfeld_spins_in_dft's_HSE06": {"Si10": 0.17, "Si30": 0.23}, "Fermi levels at which our DFT code's HSE06 has it lowest of the charges that stayed at the defect, in eV over the valence edge of Si where that layer comes nearest, in a gap of 1.13 eV": [0.57, 1.13], "place": "5.1 Å into the Si from interface 2", "new_bonds_angstrom": {"Si22–Si25": 2.34, "Si22–Si40": 2.47, "Si22–Si41": 2.37}, "broken_bonds_angstrom": {"Si10–Si22": 3.16, "Si22–Si30": 3.49}, "atoms_with_a_hole": [{"atom": "Si22", "which": "0.7 Å from the defect's centre", "place": "4.5 Å into the Si from interface 2", "bonds_angstrom": {"Si25": 2.342, "Si41": 2.367, "Si40": 2.467, "Si12": 2.575}, "iao_charge": -0.02, "Si 2p shift, eV": {"HSE06": -0.29, "r²SCAN": -0.32, "PBEsol": -0.28}, "parts_of_PBEsol's_shift_eV": {"initial_state": -0.03, "final_state": -0.25}, "change_eV": {"HSE06": 0.06, "r²SCAN": 0.02, "PBEsol": 0.04}, "parts_of_PBEsol's_change_eV": {"initial_state": 0.37, "final_state": -0.33}, "size_check_eV": 0.07}, {"atom": "Si40", "which": "1.9 Å from the defect's centre", "place": "5.9 Å into the Si from interface 2", "bonds_angstrom": {"Si46": 2.357, "Si31": 2.372, "Si49": 2.422, "Si22": 2.467}, "iao_charge": 0.01, "Si 2p shift, eV": {"HSE06": -0.3, "r²SCAN": -0.31, "PBEsol": -0.27}, "parts_of_PBEsol's_shift_eV": {"initial_state": -0.12, "final_state": -0.15}, "change_eV": {"HSE06": -0.18, "r²SCAN": -0.19, "PBEsol": -0.15}, "parts_of_PBEsol's_change_eV": {"initial_state": 0.02, "final_state": -0.17}, "size_check_eV": 0.05}], "near_atoms_angstrom": {"Si22": [0.29, -0.34, -0.55], "Si40": [-1.72, -0.21, 0.88], "Si41": [2.03, -0.06, 1.03], "Si25": [0.11, 1.81, -1.45], "Si12": [1.69, -1.44, -2.41], "Si49": [-1.81, 1.7, 2.37], "Si10": [-1.65, -2.13, -2.29], "Si51": [1.98, 1.81, 2.46], "Si46": [-1.9, -2.03, 2.38], "Si48": [1.97, -1.99, 2.4], "Si33": [0.06, 3.75, -0.16], "Si31": [-3.76, -0.06, -0.32], "Si30": [-0.16, -3.8, -0.39], "Si13": [-1.77, 1.91, -2.83], "Si15": [1.88, 1.74, -2.98], "Si36": [4.03, 0.01, -0.24], "Si4": [-1.76, -0.22, -3.73]}, "PBEsol's initial-state changes of the near atoms' lines, with no hole, eV": {"Si22 2p": 0.37, "Si40 2p": 0.02, "Si41 2p": -0.32, "Si25 2p": -0.42, "Si12 2p": 0.02, "Si49 2p": -0.06, "Si10 2p": -0.07, "Si51 2p": -0.22, "Si46 2p": -0.28, "Si48 2p": -0.29, "Si33 2p": -0.32, "Si31 2p": -0.35, "Si30 2p": -0.2, "Si13 2p": -0.3, "Si15 2p": -0.4, "Si36 2p": -0.36, "Si4 2p": -0.21}}], "agreement_of_the_functionals_on_the_changes": {"margin": 0.1, "all methods": {"on_each_atom's_sign": {"agree": 3, "disagree": 0, "too_close_to_tell": 1}, "on_each_pair's_order": {"agree": 6, "disagree": 0}}, "r²SCAN against HSE06": {"on_each_atom's_sign": {"agree": 3, "disagree": 0, "too_close_to_tell": 1}, "on_each_pair's_order": {"agree": 6, "disagree": 0}, "mean_difference": -0.05, "mean_absolute_difference_as_percent_of_the_mean_size": 18.3, "mean_absolute_difference_in_changes_between_atoms_as_percent_of_their_mean_size": 10.4}, "PBEsol against HSE06": {"on_each_atom's_sign": {"agree": 3, "disagree": 0, "too_close_to_tell": 1}, "on_each_pair's_order": {"agree": 6, "disagree": 0}, "mean_difference": -0.0425, "mean_absolute_difference_as_percent_of_the_mean_size": 21.1, "mean_absolute_difference_in_changes_between_atoms_as_percent_of_their_mean_size": 18.6}}, "median minutes for one hole on 32 CPUs, with each functional starting from the last one's orbitals": {"PBEsol": 3.7, "r²SCAN": 4.7, "HSE06": 18.3}, "run_times": ["single points of the ground state in VASP, in PBEsol, then r²SCAN, then HSE06, 3 runs (235 to 236 atoms): 1,400 to 4,384 s each on 32 vCPUs (AMD EPYC, Intel Xeon).", "single points with a core hole in VASP, in PBEsol, then r²SCAN, then HSE06, 10 runs (235 to 236 atoms): 1,077 to 3,429 s each on 32 vCPUs (AMD EPYC, Intel Xeon)."]}